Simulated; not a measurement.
{"formula": "Ba3CeCr2O9", "space_group": "C2", "property": "electric field gradients and quadrupole couplings", "method": {"name": "r²SCAN+U (U = 1 eV on Ce and 1 eV on Cr)", "program": "dft", "known_error": "In our tests on 74 crystals, none a known magnet or with a U, 83 quadrupole couplings lay typically 10% from the measured ones, but small ones can be far off, and in four salts with nearly degenerate d orbitals Fe's Mössbauer splittings were mostly 1.6 to 3 times too large."}, "notes": ["The gradients are for atoms at rest. Vzz is the tensor's principal value of largest size. A coupling is the size of eQVzz/h, for the isotope's tabulated quadrupole moment Q (Stone, IAEA, INDC(NDS)-0833, 2021). A site's number counts its element's sites in the structure's order.", "Spin–orbit coupling is left out, which can move the gradients at and beside Ce. In our tests it moved some heavy elements' by next to nothing, and Bi's in Bi₂Se₃ by over half.", "The gradients are those of the magnetic state, whose order, uneven filling of the orbitals or slight distortion can give a site a gradient or an asymmetry that the structure's symmetry forbids. Where it makes a site's atoms differ, the largest is given. An NQR line leaves out the hyperfine field of that order, which would split it.", "The remaining notes are on the crystal's structure and ground state.", "r²SCAN+U can choose the wrong magnetic order, or give one to a crystal that really has none.", "With a U, an order of the d orbitals can distort a crystal far more than it really does."], "caution": "Some of these results are doubtful; see the notes after them.", "structure": {"cell": {"a": 9.934, "b": 5.795, "c": 7.126, "beta": 90.69}, "sites": [["Ba", "2a", 0, 0, 0], ["Ba", "4c", 0.1675, 0.4997, 0.6818], ["Ce", "2b", 0, 0.9988, 0.5], ["Cr", "4c", 0.1647, 0.4935, 0.1559], ["O", "2a", 0, 0.5063, 0], ["O", "4c", 0.086, 0.2637, 0.3153], ["O", "4c", 0.0869, 0.7317, 0.3138], ["O", "4c", 0.1834, 0.0049, 0.6852], ["O", "4c", 0.2452, 0.2671, 0.0062]], "relaxed_in": "r²SCAN+U (U = 1 eV on Ce and 1 eV on Cr)", "starting_structure": "a calculated one from the Alexandria database"}, "values": {"sites": {"Ba1": {"Vzz_1e21_V_per_m2": 3.93, "asymmetry": 0.42, "isotope": "137Ba", "quadrupole_coupling_size_MHz": 22.4, "highest_NQR_line_MHz": 11.6}, "Ba2": {"Vzz_1e21_V_per_m2": -1.7, "asymmetry": 0.95, "isotope": "137Ba", "quadrupole_coupling_size_MHz": 9.72, "highest_NQR_line_MHz": 5.54}, "Ce": {"Vzz_1e21_V_per_m2": null}, "Cr": {"Vzz_1e21_V_per_m2": -5.01, "asymmetry": 0.59, "isotope": "53Cr", "quadrupole_coupling_size_MHz": 18.2, "highest_NQR_line_MHz": 9.6}, "O1": {"Vzz_1e21_V_per_m2": 5.76, "asymmetry": 0.03, "Vzz_axis": "towards a neighbouring Cr", "isotope": "17O", "quadrupole_coupling_size_MHz": 3.57, "highest_NQR_line_MHz": 1.07}, "O2": {"Vzz_1e21_V_per_m2": 4.98, "asymmetry": 0.11, "Vzz_axis": "towards a neighbouring Cr", "isotope": "17O", "quadrupole_coupling_size_MHz": 3.08, "highest_NQR_line_MHz": 0.922}, "O3": {"Vzz_1e21_V_per_m2": 3.38, "asymmetry": 0.53, "Vzz_axis": "towards a neighbouring Cr", "isotope": "17O", "quadrupole_coupling_size_MHz": 2.1, "highest_NQR_line_MHz": 0.599}, "O4": {"Vzz_1e21_V_per_m2": 4.0, "asymmetry": 0.43, "Vzz_axis": "towards a neighbouring Cr", "isotope": "17O", "quadrupole_coupling_size_MHz": 2.47, "highest_NQR_line_MHz": 0.717}, "O5": {"Vzz_1e21_V_per_m2": 6.21, "asymmetry": 0.96, "Vzz_axis": "towards a neighbouring Cr", "isotope": "17O", "quadrupole_coupling_size_MHz": 3.85, "highest_NQR_line_MHz": 1.02}}}, "ground_state": {"method": "r²SCAN+U", "program": "dft", "energy_above_hull_meV_per_atom": 67, "magnetic_order": "antiferromagnetic"}, "notes_on_the_results": {"notes": ["In 10²¹ V/m², Vzz comes out as −5.6 (asymmetry 0.71) at Ce. That isn't given as a value, since the f shell may be partly filled, and this calculation can't be relied on for which of its orbitals are filled.", "By Löwdin's projections, O1's p orbital along the axis of Vzz holds 1.58 electrons, and the two across it 1.68 each on average; O2's p orbital along the axis of Vzz holds 1.52 electrons, and the two across it 1.68 each on average; O5's p orbital along the axis of Vzz holds 1.57 electrons, and the two across it 1.68 each on average. These counts move charge from anions to cations, so they compare only between sites with like neighbours, and to about 0.03 electron. In our tests an imbalance of under 0.2 electron followed the gradient poorly.", "Where the asymmetry is near 1, Vzz's sign and axis say little.", "The remaining notes are on the crystal's structure and ground state.", "The crystal's relaxation began in space group P-3m1 with 15 atoms in the primitive cell, and didn't keep that symmetry.", "The electrons with a U may settle in several states, and this is the lowest that a search found in this cell.", "In our tests on oxides of tetravalent or pentavalent Cr, so narrow a gap in r²SCAN with a U was typically a quarter of HSE06's. So it may be several times too narrow, though the only one that we could set against measurement was too wide."]}, "run_times": {"this_property": ["r²SCAN+U single point with electric field gradients (30 atoms, 128 k-points, spin-polarised): 52 s on 16 vCPUs (AMD EPYC).", "r²SCAN+U single point (30 atoms, 128 k-points, spin-polarised): 53 s on 16 vCPUs (AMD EPYC).", "Together these used 28 vCPU-minutes."]}}